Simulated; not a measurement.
{"material": "Y3Ag3Ga8", "space_group": "Immm (71)", "method": "Plane-wave PAW DFT in our DFT code, on a perfect, fully ordered crystal, which may really be disordered, or stable only at another pressure or temperature. The main method, r²SCAN, relaxed it at 0 K within its space group, and searched its primitive cell for a lower electronic or magnetic state. Its Fermi surface is in r²SCAN, PBEsol, LAK (the meta-GGA of Lebeda, Aschebrock and Kümmel), HSE06 and r²SCAN with spin–orbit coupling, all from that structure and any moments, with no further search. Spin–orbit coupling is left out unless it's named. The interpolated bands were cut into sheets at a row of energies, for a thermal mean at 295 K, and Chambers's formula was summed over the electrons' semiclassical orbits on them, without magnetic breakdown. Except in any section on phonons, the scattering isn't calculated. Every state is assumed to have either the same mean free path λ or the same relaxation time, whose size then cancels from the weak-field Hall coefficient. In r²SCAN, PBEsol and r²SCAN with spin–orbit coupling the sheets are the program's coarser ones, since the run with the usual ones failed. The Hall tensors for assumed scattering in r²SCAN, PBEsol and r²SCAN with spin–orbit coupling, at 295 K, and any bands' parts of them, come instead from further runs, in which our own code summed the weak-field limit of Chambers's formula over the sheets' triangles, with no orbits. Those sheets were cut at the usual accuracy, though in PBEsol and r²SCAN with spin–orbit coupling without the program's optional refinement.", "definitions": "The Hall tensor R is that of E = (R B) × J, and is negative for electrons. Its mean is a third of its trace. The Hall density is 1/|eR|, from that mean, and counts the carriers only for a single round pocket. ρλ is the resistivity times an equal path, and its mean is that of the mean conductivity. The Hall mobility is the size of the mean R over the mean resistivity, so in an anisotropic metal it mixes directions. It's left out where the anisotropy is extreme, or puts it above the mobility for every choice of axes. The ballistic conductance is per area of the named plane. x lies along a, y in the plane of a and b, and z at right angles to both.", "tests": "Our tests, as shares of a Hall tensor's largest component (or of 0.5e-10 m³/C, if that is more), for assumed scattering: in the main method, finer meshes and sheets moved about 4,000 metals' tensors at 0 K by a median 0.3%, about one in 100 by over 10%, and the worst by 56%. Our own sum over the triangles stands in for the orbits where the usual sheets failed, where ρλ differs over tenfold between directions, or where the tensors at 0 and 295 K lie very far apart. In PBEsol, VASP with BoltzTraP2 repeated 131 cells of up to 8 atoms within a median 2.5% for equal paths and 5% for equal times, though a tenth were over about 20% off, and the worst 73%. The finer settings moved the mean transverse magnetoresistance at 100 T nm by a median 0.3% of itself and up to 20%, where it's over 0.001%. HSE06's k-mesh is twice as coarse as the others', and neither it nor the phonons' meshes were tested.", "lab_check": "Our Hall coefficients missed their lab check, which was fixed beforehand for equal paths. In 15 nonmagnetic compounds at room temperature, two of them silicides and none an aluminide, the main method's differed from the measured ones by a median 59%, with one sign wrong, and 5 of 14 elements' signs were wrong too. For equal times the compounds' differed by 57%, with no sign wrong. With the phonons' own scattering they differed by 39%, with no sign wrong, in the 14 that gave a value. Most of the measurements are of films or were read off figures, and three doubtful ones were left out. Other studies of three of our worst misses, which we looked for only afterwards, differ from those used by up to tenfold and lie nearer to ours, so these figures may overstate our errors up to twofold.", "with_the_phonons'_scattering": "Its phonons weren't calculated, so its stability is unchecked too.", "Hall_coefficient_at_295_K_for_assumed_scattering_1e-10_m3_C": {"r²SCAN": {"equal_mean_free_paths": {"field along a": -19.9, "field along b": -9.82, "field along c": -8.82, "mean": -12.8}, "equal_relaxation_times": {"field along a": -15.0, "field along b": -5.78, "field along c": -15.3, "mean": -12.0}}, "PBEsol": {"equal_mean_free_paths": {"field along a": -19.7, "field along b": -9.12, "field along c": -7.8, "mean": -12.2}, "equal_relaxation_times": {"field along a": -15.5, "field along b": -5.38, "field along c": -15.3, "mean": -12.1}}, "LAK": {"equal_mean_free_paths": {"field along a": -17.3, "field along b": -9.37, "field along c": -7.42, "mean": -11.4}, "equal_relaxation_times": {"field along a": -12.9, "field along b": -5.19, "field along c": -14.3, "mean": -10.8}}, "HSE06": {"equal_mean_free_paths": {"field along a": -19.8, "field along b": -10.2, "field along c": -9.28, "mean": -13.1}, "equal_relaxation_times": {"field along a": -14.3, "field along b": -5.86, "field along c": -18.2, "mean": -12.8}}, "r²SCAN with spin–orbit coupling": {"equal_mean_free_paths": {"field along a": -20.1, "field along b": -10.1, "field along c": -8.99, "mean": -13.1}, "equal_relaxation_times": {"field along a": -15.2, "field along b": -5.94, "field along c": -15.2, "mean": -12.1}}}, "its_mean_for_equal_paths": {"sign": "All 5 methods with a value have it negative, though they share that assumption.", "range_across_methods_1e-10_m3_C": 1.7, "as_percent_of_their_mean_size": 14.0}, "from_that_mean": {"r²SCAN": {"sign": "as of electrons", "Hall_density_1e22_per_cm3": 0.486, "Hall_density_per_atom": 0.0913, "Hall_mobility_for_each_nm_of_path_cm2_V_s": 3.87}, "PBEsol": {"sign": "as of electrons", "Hall_density_1e22_per_cm3": 0.512, "Hall_density_per_atom": 0.0961, "Hall_mobility_for_each_nm_of_path_cm2_V_s": 3.74}, "LAK": {"sign": "as of electrons", "Hall_density_1e22_per_cm3": 0.55, "Hall_density_per_atom": 0.103, "Hall_mobility_for_each_nm_of_path_cm2_V_s": 3.43}, "HSE06": {"sign": "as of electrons", "Hall_density_1e22_per_cm3": 0.476, "Hall_density_per_atom": 0.0895, "Hall_mobility_for_each_nm_of_path_cm2_V_s": 3.82}, "r²SCAN with spin–orbit coupling": {"sign": "as of electrons", "Hall_density_1e22_per_cm3": 0.478, "Hall_density_per_atom": 0.0898, "Hall_mobility_for_each_nm_of_path_cm2_V_s": 3.92}}, "by_band_in_r²SCAN_for_equal_paths": {"about": "The bands near the Fermi level, upwards in energy, but for those with next to no part. Two that a screw axis sticks together on a face of the zone count as one.", "bands": [{"percent_of_the_conductivity": 0.7, "part_of_the_mean_Hall_coefficient_1e-10_m3_C": 1.11}, {"percent_of_the_conductivity": 45.1, "part_of_the_mean_Hall_coefficient_1e-10_m3_C": 5.24}, {"percent_of_the_conductivity": 54.2, "part_of_the_mean_Hall_coefficient_1e-10_m3_C": -19.2}]}, "magnetoresistance": {"about": "The rise of the resistivity in a field, in % and to no finer than 0.001, for equal paths. It depends only on the field times the path. A mean is over fields and currents along x, y and z. These values have no lab check.", "transverse_mean": {"r²SCAN": {"100 T nm": 4.0, "1000 T nm": 81.0}, "PBEsol": {"100 T nm": 3.7, "1000 T nm": 78.0}, "LAK": {"100 T nm": 4.1, "1000 T nm": 83.0}, "HSE06": {"100 T nm": 4.0, "1000 T nm": 84.0}, "r²SCAN with spin–orbit coupling": {"100 T nm": 3.9, "1000 T nm": 81.0}}, "longitudinal_mean": {"r²SCAN": {"100 T nm": 1.9, "1000 T nm": 29.0}, "PBEsol": {"100 T nm": 1.7, "1000 T nm": 27.0}, "LAK": {"100 T nm": 1.9, "1000 T nm": 29.0}, "HSE06": {"100 T nm": 1.8, "1000 T nm": 27.0}, "r²SCAN with spin–orbit coupling": {"100 T nm": 1.8, "1000 T nm": 28.0}}, "in_r²SCAN_at_100_T_nm": {"field along x": {"current along x": 1.5, "current along y": 2.6, "current along z": 2.7}, "field along y": {"current along x": 5.2, "current along y": 2.6, "current along z": 4.0}, "field along z": {"current along x": 3.8, "current along y": 5.6, "current along z": 1.5}}}, "Fermi_surface": {"r²SCAN": {"rho_lambda_1e-16_ohm_m2": {"along a": 27.7, "along b": 48.6, "along c": 29.6, "mean": 33.2}, "mean_speed_1e5_m_s": 6.09, "ballistic_conductance_1e15_S_m2": {"(001)": 0.235, "(100)": 0.253, "(010)": 0.169, "(110)": 0.243, "(101)": 0.25, "(011)": 0.209, "(111)": 0.242}}, "PBEsol": {"rho_lambda_1e-16_ohm_m2": {"along a": 27.5, "along b": 46.6, "along c": 29.2, "mean": 32.6}, "mean_speed_1e5_m_s": 5.81, "ballistic_conductance_1e15_S_m2": {"(001)": 0.239, "(100)": 0.255, "(010)": 0.174, "(110)": 0.247, "(101)": 0.252, "(011)": 0.213, "(111)": 0.244}}, "LAK": {"rho_lambda_1e-16_ohm_m2": {"along a": 27.5, "along b": 50.5, "along c": 29.1, "mean": 33.1}, "mean_speed_1e5_m_s": 5.96, "ballistic_conductance_1e15_S_m2": {"(001)": 0.239, "(100)": 0.255, "(010)": 0.165, "(110)": 0.244, "(101)": 0.252, "(011)": 0.207, "(111)": 0.243}}, "HSE06": {"rho_lambda_1e-16_ohm_m2": {"along a": 28.6, "along b": 50.5, "along c": 30.5, "mean": 34.3}, "mean_speed_1e5_m_s": 6.89, "ballistic_conductance_1e15_S_m2": {"(001)": 0.228, "(100)": 0.245, "(010)": 0.162, "(110)": 0.236, "(101)": 0.242, "(011)": 0.202, "(111)": 0.234}}, "r²SCAN with spin–orbit coupling": {"rho_lambda_1e-16_ohm_m2": {"along a": 27.9, "along b": 48.8, "along c": 29.7, "mean": 33.3}, "mean_speed_1e5_m_s": 6.08, "ballistic_conductance_1e15_S_m2": {"(001)": 0.234, "(100)": 0.252, "(010)": 0.168, "(110)": 0.242, "(101)": 0.248, "(011)": 0.208, "(111)": 0.24}}}, "at_0_K": {"Hall_coefficient_1e-10_m3_C": {"r²SCAN": {"equal_mean_free_paths": {"field along a": -22.9, "field along b": -13.3, "field along c": -10.8, "mean": -15.7}, "equal_relaxation_times": {"field along a": -16.6, "field along b": -8.29, "field along c": -19.0, "mean": -14.6}}}, "largest_change_of_a_component_with_finer_meshes_and_sheets_in_r²SCAN": {"equal_mean_free_paths": {"1e-10_m3_C": 0.035, "percent_of_the_largest_component": 0.2}, "equal_relaxation_times": {"1e-10_m3_C": 0.035, "percent_of_the_largest_component": 0.2}}}, "copper_calculated_likewise": {"Hall_coefficient_at_295_K_1e-10_m3_C": {"with_the_phonons'_scattering": {"r²SCAN": -0.399, "PBEsol": -0.389, "RPBE": -0.477}, "equal_mean_free_paths": {"r²SCAN": -0.357, "PBEsol": -0.358, "LAK": -0.35, "HSE06": -0.375}, "equal_relaxation_times": {"r²SCAN": -0.452, "PBEsol": -0.453, "LAK": -0.444, "HSE06": -0.472}}, "transverse_magnetoresistance_at_100_T_nm_percent": {"r²SCAN": 0.027, "PBEsol": 0.027, "LAK": 0.027, "HSE06": 0.028}}, "structure_in_r²SCAN": {"conventional_cell": {"lengths_A": [4.2803, 9.5072, 12.9274], "angles_deg": [90.0, 90.0, 90.0]}, "primitive_vectors_A": [[-2.1401, 4.7536, 6.4637], [2.1401, -4.7536, 6.4637], [2.1401, 4.7536, -6.4637]], "fractional_sites": [["Y", 0.0, 0.0, 0.0], ["Y", 0.301, 0.301, 0.0], ["Y", 0.699, 0.699, 0.0], ["Ag", 0.5, 0.0, 0.5], ["Ag", 0.6977, 0.5, 0.1977], ["Ag", 0.3023, 0.5, 0.8023], ["Ga", 0.4236, 0.143, 0.2807], ["Ga", 0.8623, 0.143, 0.7193], ["Ga", 0.1377, 0.857, 0.2807], ["Ga", 0.5764, 0.857, 0.7193], ["Ga", 0.7097, 0.3407, 0.369], ["Ga", 0.9717, 0.3407, 0.631], ["Ga", 0.0283, 0.6593, 0.369], ["Ga", 0.2903, 0.6593, 0.631]]}, "run_times": ["relaxation of the crystal in our DFT code, with no result as it ran out of memory: 280 s on 32 vCPUs (Intel Xeon).", "relaxation of the crystal in our DFT code, with no result as it ran out of memory: 1,227 s on 60 vCPUs (Intel Xeon).", "r²SCAN relaxation of the crystal, with a search for lower electronic states, in our DFT code (14 atoms): 161 s on 32 vCPUs (AMD EPYC).", "r²SCAN Fermi sheets at 295 K, with their orbits in a magnetic field, in our DFT code, in which at least one calculation stopped for want of memory: 453 s on 16 vCPUs (Intel Xeon).", "r²SCAN Fermi sheets at 295 K, with their orbits in a magnetic field, in our DFT code (14 atoms): 90 s on 16 vCPUs (AMD EPYC).", "r²SCAN Fermi sheets at 0 K, with their orbits in a magnetic field, in our DFT code, 2 runs (14 atoms): 126 to 480 s each on 16 vCPUs (AMD EPYC, Intel Xeon).", "PBEsol Fermi sheets at 295 K, with their orbits in a magnetic field, in our DFT code, in which at least one calculation stopped for want of memory: 133 s on 16 vCPUs (AMD EPYC).", "PBEsol Fermi sheets at 295 K, with their orbits in a magnetic field, in our DFT code (14 atoms): 79 s on 16 vCPUs (AMD EPYC).", "LAK Fermi sheets at 295 K, with their orbits in a magnetic field, in our DFT code (14 atoms): 270 s on 16 vCPUs (AMD EPYC).", "HSE06 Fermi sheets at 295 K, with their orbits in a magnetic field, in our DFT code (14 atoms): 934 s on 16 vCPUs (AMD EPYC 9755).", "r²SCAN with spin–orbit coupling Fermi sheets at 295 K, with their orbits in a magnetic field, in our DFT code, in which at least one calculation stopped for want of memory, 2 runs: 391 to 492 s each on 16 vCPUs (Intel Xeon).", "r²SCAN with spin–orbit coupling Fermi sheets at 295 K, with their orbits in a magnetic field, in our DFT code (14 atoms): 242 s on 32 vCPUs (Intel Xeon).", "r²SCAN Fermi sheets at 295 K, for the sum over their triangles, in our DFT code (14 atoms): 644 s on 16 vCPUs (Intel Xeon 6975P-C).", "PBEsol Fermi sheets at 295 K, for the sum over their triangles, in our DFT code (14 atoms): 118 s on 16 vCPUs (AMD EPYC).", "r²SCAN with spin–orbit coupling Fermi sheets at 295 K, for the sum over their triangles, in our DFT code, in which at least one calculation stopped for want of memory: 365 s on 16 vCPUs (Intel Xeon).", "r²SCAN with spin–orbit coupling Fermi sheets at 295 K, for the sum over their triangles, in our DFT code (14 atoms): 364 s on 32 vCPUs (Intel Xeon)."]}